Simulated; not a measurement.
{"formula": "MgZn2P2", "space_group": "P-3m1", "property": "Seebeck coefficient against doping and temperature", "of": {"carriers": "holes"}, "method": {"name": "Boltzmann equation at a constant relaxation time, on r²SCAN's bands with spin–orbit coupling", "program": "The DFT code and BoltzTraP2 26.3.1", "known_error": "In our tests on 18 doped crystals with gaps under 1 eV in r²SCAN, it missed 76 measured coefficients by 24 μV/K in the median, and nine in ten by under 100."}, "notes": ["BoltzTraP2 interpolated the bands from 575 k-points that symmetry leaves distinct, and misses further points near the edges by about 1 meV.", "Each mass is that of one parabolic band with as many holes and the same conductivity or Seebeck coefficient. Those are of the holes alone, and count the undoped crystal's own among them.", "The values without an axis are for grains of all orientations side by side.", "While one sign of carrier conducts, the coefficient depends on how the relaxation time changes with energy, and not on its length. The second set of values has scattering in proportion to the density of states, which in doped crystals missed measurements by more, nearly always falling short, and sometimes had the wrong sign.", "The highest power factor is sought among the dopings of 10¹⁷ to 10²¹ per cm³ that give the coefficient the carriers' own sign, and leave the Fermi level within 0.5 eV of the gap.", "Doping only moves the Fermi level in the static crystal's bands, which is crude at 10²¹ per cm³. Phonon drag and polarons are left out, and whether the crystal can be so doped or so heated isn't calculated."], "caution": "Some of these results are doubtful; see the notes after them.", "values": {"net_doping_per_cm3": [1e+18, 1e+19, 1e+20, 1e+21], "seebeck_coefficient_microvolt_per_K": {"300 K": [551, 355, 174, 47], "600 K": [644, 447, 254, 90], "900 K": [251, 490, 302, 124]}, "seebeck_coefficient_with_scattering_by_density_of_states_microvolt_per_K": {"300 K": [478, 286, 130, 31], "600 K": [588, 393, 207, 62], "900 K": [60, 435, 256, 90]}, "seebeck_coefficient_by_axis_microvolt_per_K": {"a": {"300 K": [546, 351, 170, 48], "600 K": [643, 446, 253, 92], "900 K": [225, 490, 303, 126]}, "c": {"300 K": [561, 365, 181, 45], "600 K": [648, 451, 255, 85], "900 K": [312, 490, 300, 118]}}, "conductivity_over_relaxation_time_1e18_per_ohm_m_s": {"300 K": [0.033, 0.33, 3.4, 38], "600 K": [0.035, 0.35, 3.6, 38], "900 K": [0.061, 0.37, 3.7, 37]}, "conductivity_over_relaxation_time_by_axis_1e18_per_ohm_m_s": {"a": {"300 K": [0.035, 0.35, 3.5, 39], "600 K": [0.036, 0.36, 3.7, 39], "900 K": [0.063, 0.38, 3.7, 39]}, "c": {"300 K": [0.029, 0.3, 3.2, 37], "600 K": [0.034, 0.34, 3.5, 36], "900 K": [0.055, 0.35, 3.5, 35]}}, "undoped_seebeck_coefficient_microvolt_per_K": {"600 K": -468, "900 K": -318}, "undoped_seebeck_coefficient_with_scattering_by_density_of_states_microvolt_per_K": {"600 K": -628, "900 K": -406}, "undoped_seebeck_coefficient_by_axis_microvolt_per_K": {"a": {"600 K": -485, "900 K": -347}, "c": {"600 K": -432, "900 K": -241}}, "undoped_conductivity_over_relaxation_time_1e18_per_ohm_m_s": {"600 K": 0.0017, "900 K": 0.062}, "undoped_conductivity_over_relaxation_time_by_axis_1e18_per_ohm_m_s": {"a": {"600 K": 0.0017, "900 K": 0.067}, "c": {"600 K": 0.0015, "900 K": 0.052}}, "undoped_carriers_of_each_sign_per_cm3": {"600 K": 1.2e+16, "900 K": 4.6e+17}, "fermi_level_below_the_valence_band_top_eV": {"300 K": [-0.09, -0.03, 0.05, 0.25], "600 K": [-0.24, -0.12, 0.01, 0.24], "900 K": [-0.4, -0.24, -0.05, 0.22]}, "conductivity_mass_in_electron_masses": {"300 K": [0.86, 0.85, 0.82, 0.74], "600 K": [0.8, 0.79, 0.78, 0.75], "900 K": [0.77, 0.77, 0.77, 0.75]}, "seebeck_mass_in_electron_masses": {"300 K": [1.6, 1.6, 1.6, 1.6], "600 K": [1.6, 1.6, 1.6, 1.6], "900 K": [1.6, 1.6, 1.6, 1.6]}, "highest_power_factor_over_relaxation_time_1e10_W_per_m_K2_s": {"300 K": 11, "600 K": 32, "900 K": 58}, "doping_at_that_power_factor_per_cm3": {"300 K": 2e+20, "600 K": 5e+20, "900 K": 8e+20}, "seebeck_coefficient_at_that_power_factor_microvolt_per_K": {"300 K": 124, "600 K": 129, "900 K": 137}, "gap_of_these_bands_eV": 0.92}, "structure": {"cell": {"a": 3.922, "c": 6.484}, "sites": [["Mg", "1a", 0, 0, 0], ["Zn", "2d", "1/3", "2/3", 0.3675], ["P", "2d", "1/3", "2/3", 0.7562]], "relaxed_in": "r²SCAN", "starting_structure": "a calculated one, made by putting other elements into a structure from the Materials Project or the Crystallography Open Database and relaxing it with the learned potential PET-OMat"}, "ground_state": {"method": "r²SCAN", "program": "dft", "energy_above_hull_meV_per_atom": 0, "magnetic_order": "none"}, "notes_on_the_results": {"notes": ["The undoped crystal's own electrons and holes change the coefficient by 10 μV/K or more up to 10¹⁸ per cm³ at 900 K, and the second set's often at heavier doping and lower temperature too. Those values hang on the gap, and on giving electrons and holes the same relaxation time. r²SCAN usually makes a gap too narrow. HSE06 gives these bands a gap of 1.22 eV.", "The bands have a gap of 0.92 eV, against a gap of 0.93 eV without spin–orbit coupling.", "Within 0.3 eV of their top, the valence bands have maxima at Γ (one valley, shared by 2 bands) and at Γ (one valley, 0.05 eV lower).", "The undoped values hang on the gap, and the coefficient above all on the assumption that electrons and holes have the same relaxation time. At 600 K they hold only for a perfect crystal, since a real one's defects can outnumber so few carriers. At 300 K the gap is too wide for the sums to give them.", "The remaining notes are on the crystal's structure and ground state.", "At its size, the gap in r²SCAN is typically 20 to 40% too narrow, by our tests, and can be under half the real one."]}, "run_times": {"this_property": ["r²SCAN+SOC single point with band energies (5 atoms, 144 k-points, bands at 54 k-points): 12 s on 4 vCPUs (AMD EPYC).", "r²SCAN+SOC single point with band energies, 3 runs (5 atoms, 144 k-points): from 9 s (bands at 196 k-points) to 9 s (bands at 110 k-points) on 16 vCPUs (AMD EPYC), summing to 27 s.", "BoltzTraP2, band interpolation and Boltzmann transport (5 atoms, 7 bands, 575 irreducible k-points): 27 s on 4 vCPUs (AMD EPYC).", "BoltzTraP2, band interpolation and search for valleys (5 atoms, 7 bands, 575 irreducible k-points): 24 s on 4 vCPUs (Intel Xeon).", "Together these used 11 vCPU-minutes."]}}